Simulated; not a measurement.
{"step": "SiHCl3* → SiHCl2* + Cl*", "covered_by": "Pt*, 28 in the cell, or 17.7 a nm²", "face": "PtSi(011)", "about": "Part of a network of reactions for the thermal atomic layer deposition of PtSi on itself. The slab was cut from the crystal at rev-vdW-DF2's lattice (a = 5.657, b = 3.626, c = 5.967 Å), and is 8.2 Å thick, with its lowest 50% of atoms held and Si outermost. In rev-vdW-DF2 it had the lowest surface energy of 37 endings of 9 low-index faces that aren't polar, each in its smallest cell, at chemical potentials midway between those of the film's equilibria with its two neighbouring solids. In rev-vdW-DF2's tests of this slab with Cl, CO and an adatom, a finer k-mesh than the energies' moved an energy of adsorption by up to 0.02 eV (1.4%), and more held layers by 0.11 eV (9.7%), where the percentages are of those energies' mean size.", "method": "Plane-wave PAW DFT in our DFT code. rev-vdW-DF2 made the structures and vibrations, from starts that learned potentials proposed, and r²SCAN+rVV10, optB88-vdW and RPBE are single points on those structures. optB88-vdW is close kin to rev-vdW-DF2, so their agreement shows little. RPBE has no dispersion, so it binds large fragments too weakly, to the slab and to each other. A star marks what is adsorbed. Energies are electronic, with no zero-point energy unless they say so. PET-MAD ran with D3 dispersion. The slab is Pt48Si48, with its lowest 48 atoms held, in a cell of 1.58 nm² by 27.5 Å, with a dipole correction. Its k-mesh is 2×2 shifted for structures and 2×2 shifted for energies, which are extrapolated from a Gaussian smearing of 0.2 eV. Each energy had a search for lower electronic states. rev-vdW-DF2's also tested for a magnet, and the other methods have spin only where it found one. In a bond or a structure the slab's atoms are marked (s) and the layer's (l), and z is from the slab's highest atom under the layer alone. Atoms count as bonded within 1.22 times the sum of their covalent radii plus 0.1 Å, and hollows of different stacking aren't told apart. Wavenumbers are with the slab held still, so by the reduced mass the stretch of a bond to one of its atoms is too low, by up to about half where that atom is much the lighter. The layer is held still too, so the stretch of a heavy atom's bond to one of its light atoms can be several times too low. The layer serves as the surface. Its atoms stay near their places in the lowest arrangement found in which all touch the slab, and none of the slab's moves by over about 1.8 Å. Each energy is taken against that layer alone. Whatever the equation names is added to the whole layer. Whether such a layer would form, or last at a process's temperature, isn't tested here. Each reactant and product is at its lowest found, in a cell of its own with the whole layer. But SiHCl3* was sought by landing the free molecule, so a lower form may lie behind a barrier. A path may pass through such a form, and the values still count from the given one.", "the_layer_alone_in_rev-vdW-DF2": {"copies_by_their_bonds": {"Pt to 1 Si": 14, "Pt to 1 Pt and 2 Si": 4, "Pt to 2 Pt and 1 Si": 4, "Pt to 1 Pt and 1 Si": 4, "Pt to 3 Pt and 2 Si": 2}, "contacts_of_bonding_length_between_copies": {"Pt–Pt": 84}, "it_rebuilds_the_face": "It moves atoms of the slab by up to about 1.1 Å."}, "search": "The learned potential PET-MAD began 36 scans and 80 guesses with the bonds half made, and refined the lowest.", "known_errors": ["Against 15 barriers of small molecules on Ru, Rh, Ir and NiAl, derived from measurements (three are those of functionals that match molecular beams, one of them RPBE), the mean absolute error was 0.41 eV (46% of the mean size) in rev-vdW-DF2, 0.50 (55%) in r²SCAN+rVV10, 0.35 (39%) in optB88-vdW and 0.16 (18%) in RPBE. On average rev-vdW-DF2 put the 7 from the gas 0.56 eV (77%) too low, the 5 splittings on the surface 0.29 eV (31%) too low and the 3 recombinations 0.28 eV (22%) too high. In rev-vdW-DF2, 29 differences between them of over 0.2 eV (0.87 on average) were 58% off, and 86% had the right sign. So rev-vdW-DF2 missed our pass mark (0.2 eV and 25%, with differences under 50% off and 85% right in sign). RPBE met it. Trends between faces are barely tested. No measured case had a halogen, a precursor or a large ligand, or was on Mo or a silicide.", "That check is of clean faces. Among spectators only two values were checked, water's binding among O on Ru and CO's barrier to burning among O on Rh (with 0.44 of a layer, against the measured 0.5), and the mean absolute error was 0.18 eV (20% of the mean size) in rev-vdW-DF2, 0.33 (37%) in r²SCAN+rVV10, 0.18 (21%) in optB88-vdW and 0.27 (30%) in RPBE. These are too few for a pass.", "A lower arrangement may exist. A fragment that is no step's reactant has seldom had such a start.", "Of 161 random states and tops on covered faces, a search twice as long from another seed found one lower by over 0.1 eV for 29 (18%), by 1.12 eV at most, and only a higher one for 25. It found one for 1 of the 2 that had none.", "In 14 random cases with no spin in the narrower cells, VASP's r²SCAN+rVV10 gave the saddles' heights over their two ends within 0.008 eV of this program's on average (1.0% of their mean size), and 0.04 eV at worst."], "outcome": "Its barrier is unknown, which doesn't show that the step is slow. The search with the potential found no path from these reactants to these products.", "reaction_energy_eV": {"covered": {"rev-vdW-DF2": -0.85, "r²SCAN+rVV10": -0.95, "optB88-vdW": -0.79, "RPBE": -0.65, "range": "0.30 eV, 37% of their mean size (0.16 eV without RPBE)", "signs": "agree"}, "clean": {"rev-vdW-DF2": -1.38, "r²SCAN+rVV10": -1.63, "optB88-vdW": -1.32, "RPBE": -1.29}}, "notes": ["SiHCl3* is bound differently on the clean face (no bond to the slab), so the two faces' values are of unlike states.", "SiHCl3* is taken as it lands from the gas, with no full bond from its Si to the slab. A form with one may be much lower, and may be the one in which it lands on another face."], "doubts": ["Some of these results are doubtful; see the notes after them."], "notes_on_the_results": {"doubts": ["In rev-vdW-DF2 1 of 5 starts of SiHCl3* didn't stay as they were. The lowest of those became SiCl3* + H*, 0.96 eV below the given state, which may be short-lived.", "On PET-MAD 29 of 112 starts of SiHCl3* broke up, so it may split as it lands. Its state is only the lowest that stayed whole.", "In rev-vdW-DF2 2 of 5 starts of SiHCl2* didn't stay as they were. The lowest of those became SiCl2* + H*, 0.62 eV below the given state, which may be short-lived."]}, "run_times": ["a search for a fragment's layers with the learned potential PET-MAD (128 atoms): 9,086 s on 16 vCPUs (AMD EPYC).", "anneals by molecular dynamics, and relaxations with a learned potential, and not DFT (124 atoms): 121 s on one shared H100.", "relaxations with a learned potential, and not DFT (124 atoms): 1 s on one shared H100.", "rev-vdW-DF2 relaxation of a slab in our DFT code, 4 runs (124 atoms): 258 to 484 s each on 16 vCPUs (AMD EPYC).", "rev-vdW-DF2 single point on a slab in our DFT code, with a search for lower electronic states (124 atoms): 515 s on 16 vCPUs (AMD EPYC).", "a search for a fragment's poses with the learned potential PET-MAD (129 atoms): 1,213 s on 16 vCPUs (Intel Xeon).", "a search for a step's saddles with the learned potential PET-MAD (129 atoms): 3,676 s on 16 vCPUs (Intel Xeon)."]}